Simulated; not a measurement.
{"formula": "SrMg8Ag4", "space_group": "I4/mmm", "property": "Bader charges", "method": {"name": "r²SCAN, with Bader's analysis of the density", "program": "our DFT code", "known_error": "In our tests on over 100 crystals, our DFT code's and VASP's mean charges of an element differed by 0.01 e in the median, and by about 0.3 e at most, in perchlorates, where our DFT code's match a calculation with all the electrons."}, "notes": ["Sites are numbered by element in the order of the structure's list, and are given only where an element's atoms differ by 0.05 e or more.", "A Bader charge is not an oxidation state: in a salt it's usually smaller, and in an alloy it also counts how the atoms share the space.", "Our own script averages the atoms' charges, and gives any maximum of the density on a bond between two like atoms of a non-metal or metalloid to those atoms.", "Electrons between the atoms, as in an electride, count as an atom's unless the density has a maximum there."], "structure": {"cell": {"a": 9.924, "c": 5.686}, "sites": [["Sr", "2a", 0, 0, 0], ["Mg", "8i", 0.3474, 0, 0], ["Mg", "8j", 0.2791, 0.5, 0], ["Ag", "8f", 0.25, 0.25, 0.25]], "relaxed_in": "r²SCAN", "starting_structure": "a calculated one from the Alexandria database"}, "values": {"mean_charges_e": {"Sr": 1.27, "Mg": 1.09, "Ag": -2.5}, "charges_of_unlike_sites_e": {"Mg1": 1.02, "Mg2": 1.16}, "mean_basin_volumes_Å3": {"Sr": 21.3, "Mg": 11.7, "Ag": 41.4}}, "ground_state": {"method": "r²SCAN", "program": "our DFT code", "energy_above_hull_meV_per_atom": 23, "magnetic_order": "none"}, "run_times": {"this_property": ["Our DFT code, r²SCAN single point with Bader charges (13 atoms, 320 k-points): 39 s on 4 vCPUs (AMD EPYC)."]}}